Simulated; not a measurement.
{"formula": "Co3O4", "space_group": "Fd-3m", "property": "a calculation that gave no result", "of": {"calculation": "a slab", "settings": {"faces": 3, "most_electrons": 3000, "hybrid_electrons": 1650, "states": true, "thickness": 12, "hybrid": true}, "face": "(1 1 1)"}, "method": {"name": "a slab, for the crystal as relaxed in r²SCAN+U (U = 2.3 eV on Co)", "program": "dft"}, "notes": ["The remaining notes are on the crystal's structure and ground state.", "In our tests on oxides, the gap in r²SCAN with a U missed measured ones by 0.5 eV on average, and was about as often too wide as too narrow.", "r²SCAN+U can choose the wrong magnetic order, or give one to a crystal that really has none."], "structure": {"origin_choice": 2, "cell": {"a": 8.085}, "sites": [["Co", "8a", 0.125, 0.125, 0.125], ["Co", "16d", 0.5, 0.5, 0.5], ["O", "32e", 0.2639, 0.2639, 0.2639]], "relaxed_in": "r²SCAN+U (U = 2.3 eV on Co)", "starting_structure": "a measured one from the Crystallography Open Database"}, "ground_state": {"method": "r²SCAN+U", "program": "dft", "energy_above_hull_meV_per_atom": 0, "magnetic_order": "antiferromagnetic"}, "notes_on_the_results": {"notes": ["The slab of (1 1 1) gave no values. A run needed more time or memory than it was given."]}, "run_times": {"this_calculation": ["The learned potential PET-OMat, first guess at the structure, which DFT may not use (28 atoms): 16 s on 4 vCPUs (Intel Xeon).", "The learned potential PET-OMat, screening and relaxations of candidate slabs, 4 runs: from 90 s (at most 96 atoms, 1 face) to 5.6 min (at most 186 atoms, 2 faces) on 16 vCPUs (AMD EPYC), summing to 13 min.", "r²SCAN+U single point, 3 runs (spin-polarised): from 24 s (28 atoms, 80 k-points) to 15 min (140 atoms, 8 k-points, cell with vacuum) on 16 vCPUs (AMD EPYC), summing to 20 min.", "r²SCAN+U single point (28 atoms, 48 k-points, spin-polarised): 53 s on 4 vCPUs (AMD EPYC).", "r²SCAN+U single point (140 atoms, 50 k-points, spin-polarised, cell with vacuum): 64 min on 32 vCPUs (Intel Xeon).", "r²SCAN+U single point, with its SCF unconverged, 2 runs (84 atoms, 16 k-points, spin-polarised, cell with vacuum): 96 min to 2.4 h each on 16 vCPUs (AMD EPYC).", "r²SCAN+U single point, with its SCF unconverged, 2 runs (140 atoms, 12 k-points, spin-polarised, cell with vacuum): 1.7 to 3.5 h each on 32 vCPUs (AMD EPYC).", "r²SCAN+U single point, out of memory (84 atoms, 16 k-points, spin-polarised, cell with vacuum): 10 s on 16 vCPUs (AMD EPYC).", "r²SCAN+U single point, out of memory, 2 runs (140 atoms, spin-polarised, cell with vacuum): 14 s (12 k-points) and 2.0 min (60 k-points) on 32 vCPUs.", "r²SCAN+U single point, 3 runs (spin-polarised): from 35 s (28 atoms, 135 k-points) to 52 min (140 atoms, 16 k-points, cell with vacuum) on 16 vCPUs (AMD EPYC), summing to 61 min.", "r²SCAN+U relaxation in a fixed cell, 2 runs (spin-polarised): 67 s (28 atoms, 48 k-points, 5 steps) and 27 min (84 atoms, 6 k-points, cell with vacuum, 28 steps) on 16 vCPUs (AMD EPYC).", "r²SCAN+U single point with band energies (28 atoms, 32 k-points, bands at 1 k-point, spin-polarised): 22 s on 4 vCPUs (AMD EPYC).", "HSE06 single point with band energies (28 atoms, 32 k-points, bands at 1 k-point, spin-polarised): 76 s on 16 vCPUs (AMD EPYC).", "Together these used 296 vCPU-hours."]}}